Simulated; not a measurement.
{"formula": "Sc5Pd2In4", "space_group": "Pbam", "property": "orbital make-up of the electronic states", "method": {"name": "r²SCAN, with Löwdin's projections of the states", "program": "our DFT code", "known_error": "In our tests on 61 crystals, our DFT code and VASP agreed within 0.05 eV on a centre and 1 point on a share nine times in ten, but another choice of orbitals often changes a share by 10 to 60% of itself, and typically moves a centre by 0.1 eV, or by 0.3 for an early metal's d and 0.7 for a metal's p."}, "notes": ["Our DFT code projects the states on free atoms' orbitals, made orthogonal by Löwdin's method, and our own script averages over energy, so counts and shares are approximate.", "A shell's centre is the mean energy of the middle 80% of its filled states, over all its element's atoms, and its marks are the means around their 10% and 90% points. Its count includes its share of the bonds, so a formally empty shell has one too.", "Energies are from the Fermi level, and states are counted down to −12 eV, or −17 for Sc 3d, In 5s and In 5p. A shell may have gaps between its marks, so its centre is a mean and needn't be a level. Weight in a distant band can pull a mark far out, and the centre too.", "Densities of states are of both spins, and are converged to about 5%, except beside narrow peaks and in dips. Those at the Fermi level are averaged over about 0.1 eV, so beside a steep edge they take in its tail.", "The rest of the states lies in shells that aren't named, such as most elements' outer s, or in no orbital, as between the atoms. Most metals' empty p shells aren't projected on, so their neighbours' counts and shares take in part of that weight.", "The d shell of Sc is wide enough to take in part of the neighbours' states, so its weight in the filled states and at the Fermi level can be too high.", "These states are calculated without spin–orbit coupling, which would split In 5p."], "caution": "The crystal's structure or ground state is in some doubt; see the notes after the results.", "values": {"filled_shells": {"Sc 3d": {"electrons_per_atom": 1.8, "centre_eV": -1.87, "lower_mark_eV": -4.9, "upper_mark_eV": -0.3}, "Pd 4d": {"electrons_per_atom": 9.2, "centre_eV": -3.83, "lower_mark_eV": -4.5, "upper_mark_eV": -2.8}, "In 5s": {"electrons_per_atom": 1.2, "centre_eV": -5.94, "lower_mark_eV": -7.9, "upper_mark_eV": -2.5}, "In 5p": {"electrons_per_atom": 2.5, "centre_eV": -2.51, "lower_mark_eV": -5.8, "upper_mark_eV": -0.7}}, "states_at_the_fermi_level_per_eV_per_atom": 0.47, "mean_states_per_eV_per_atom_in_ranges_from_the_fermi_level": {"−1.5 to 0 eV": 0.55, "−0.3 to 0 eV": 0.53, "0 to 0.3 eV": 0.57, "0 to 1.5 eV": 0.78}, "shares_at_the_fermi_level_percent": {"Sc 3d": 64, "In 5p": 19, "Pd 4d": 3, "In 5s": 2, "the rest": 12}, "states_at_the_fermi_level_per_eV_per_atom_of_its_element": {"Sc 3d": 0.66, "Pd 4d": 0.091, "In 5s": 0.022, "In 5p": 0.25}}, "structure": {"cell": {"a": 7.698, "b": 17.564, "c": 3.378}, "sites": [["Sc", "2a", 0, 0, 0], ["Sc", "4g", 0.1253, 0.4189, 0], ["Sc", "4g", 0.2509, 0.2195, 0], ["Pd", "4h", 0.0385, 0.3055, 0.5], ["In", "4h", 0.0733, 0.8506, 0.5], ["In", "4h", 0.2049, 0.5674, 0.5]], "relaxed_in": "r²SCAN", "starting_structure": "a calculated one from the Open Quantum Materials Database"}, "ground_state": {"method": "r²SCAN", "program": "our DFT code", "energy_above_hull_meV_per_atom": 0, "magnetic_order": "antiferromagnetic", "kind_of_order_is_decided_in_this_method": false}, "notes_on_the_results": {"notes": ["Within 1.5 eV of the Fermi level the density of states, per eV and atom and averaged over about 0.1 eV, is highest (1.34) at the upper end of that range. Within 1.5 eV of the Fermi level it is lowest (0.46) at +0.50 eV.", "The remaining notes are on the crystal's structure and ground state.", "The magnetic order is undecided, since the lowest states are too close to rank with confidence. DFT often gives a metal weak moments that the real one lacks, so this one's may not be real."]}, "run_times": {"this_property": ["Our DFT code, r²SCAN single point with density of states (44 atoms, 165 k-points, 513-point k-mesh for the density of states, spin-polarised): 26 min on 16 vCPUs (AMD EPYC)."]}}